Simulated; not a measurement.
{"formula": "Na3PuI6", "space_group": "C2", "property": "relaxed structure and formation energy", "method": {"name": "r²SCAN+rVV10", "program": "dft", "known_error": "On compounds of Pa to Cm in our tests, with or without rVV10, it missed over 50 measured formation enthalpies by 0.07 to 0.08 eV per atom and 147 volumes by 2.2% on average."}, "notes": ["A learned potential took the relaxation's first steps, and DFT finished it. No distortion of lower symmetry was looked for, except any that an order of spins or orbitals brings, so the crystal may be unstable against one.", "The values with spin–orbit coupling rest on a further run, with no atom moved and the spins started along c. All the others leave it out. With Pa to Cm we haven't tested the coupling's effect on the formation energy against measurement, and it can differ much between functionals and between programs.", "The hull is built from a list of measured and predicted phases of these elements, in the same method. Most of those were relaxed by a learned potential and then loosely by DFT, which in a few left the potential's cell as it was.", "In our tests the cohesive energies of Th to Cm missed by up to 1 eV per atom.", "The density takes Pu's mass number as 244.", "A label such as Na1 counts that element's sites, in the structure's order.", "The formation energy is relative to bcc Na, distorted δ-Pu (not its usual form, antiferromagnetic in r²SCAN+rVV10, unlike the real metal) and solid I₂.", "Our list of phases has no other structure of this formula, so none was compared.", "A partly filled 5f shell has several states in r²SCAN, and a calculation can end in one that is up to 0.1 eV per atom above the lowest, with another gap and another ranking of the magnetic orders.", "The moments on plutonium are the spins alone, without the orbital moment, which opposes the spin and is usually as large or larger. The real moments on plutonium, and their order, may be quite different, or they may vanish. With five 5f electrons plutonium's real moment is about 1 μB at most, and with six it is zero, so a larger spin here doesn't mean a larger real moment.", "Plutonium has no stable isotope, so this crystal is radioactive.", "Its gap is called direct or indirect in the zone of the magnetic cell, which is twice as large as the crystal's primitive cell and folds its bands. r²SCAN puts the filled 5f levels of plutonium too high and the empty ones too low, so the real gap may be much wider than r²SCAN's, as it was by 1.5 to 2 eV in our tests of three dioxides.", "With spin–orbit coupling a gap in r²SCAN+rVV10 is usually too narrow, so it needn't be nearer the real one than the gap without.", "r²SCAN+rVV10 can choose the wrong magnetic order, or give one to a crystal that really has none."], "caution": "Some of these results are doubtful; see the notes after them.", "values": {"formation_energy_eV_per_atom": -1.44, "energy_above_hull_meV_per_atom": 9, "cohesive_energy_eV_per_atom": 3.02, "band_gap_eV": 1.08, "gap_is_direct": true, "least_direct_gap_eV": 1.08, "density_g_per_cm3": 4.68, "volume_Å3_per_atom": 38.11, "magnetic_order": "antiferromagnetic", "kind_of_order_is_decided_in_this_method": true, "net_moment_μB_per_formula_unit": 0.0, "formation_energy_with_spin_orbit_eV_per_atom": -1.413, "band_gap_with_spin_orbit_eV": 0.93, "dimensions_of_bonding": 3, "is_polar": true, "nearest_neighbours_Å": {"Pu–I": 3.1, "Na–I": 3.15}, "neighbours": {"Na1, Na2 and Na3": "6 I at 3.15 to 3.20 Å [NaI₆ octahedron]", "Pu": "6 I (2 at 3.10, 2 at 3.11 and 2 at 3.12 Å) [PuI₆ octahedron]", "I1, I2 and I3": "1 Pu at 3.10 to 3.12 Å and 3 Na at 3.15 to 3.20 Å"}, "lowest_mixture_of_other_formulas": [{"formula": "NaI", "space_group": "Fm-3m", "share_of_atoms": 0.6, "formation_energy_eV_per_atom": -1.472, "structure_is_from": "the Materials Project"}, {"formula": "PuI3", "space_group": "Cmcm", "share_of_atoms": 0.4, "formation_energy_eV_per_atom": -1.414, "structure_is_from": "the Materials Project"}], "energy_above_that_mixture_meV_per_atom": 9}, "structure": {"cell": {"a": 7.793, "b": 13.475, "c": 7.722, "beta": 109.94}, "sites": [["Na", "2a", 0, 0, 0], ["Na", "2a", 0, 0.3352, 0], ["Na", "2b", 0, 0.8363, 0.5], ["Pu", "2a", 0, 0.667, 0], ["I", "4c", 0.2466, 0.8298, 0.2502], ["I", "4c", 0.2426, 0.6679, 0.7545], ["I", "4c", 0.2472, 0.5049, 0.2492]], "relaxed_in": "r²SCAN+rVV10", "before_relaxation": {"source": "a calculated one, made by putting other elements into a structure from the Materials Project or the Crystallography Open Database and relaxing it with the learned potential PET-OMat", "space_group": "C2", "cell": {"a": 8.03, "b": 13.766, "c": 7.981, "beta": 109.93}, "sites": [["Na", "2a", 0, 0, 0], ["Na", "2a", 0, 0.3335, 0], ["Na", "2b", 0, 0.8359, 0.5], ["Pu", "2a", 0, 0.6645, 0], ["I", "4c", 0.234, 0.8262, 0.2424], ["I", "4c", 0.2384, 0.6693, 0.7639], ["I", "4c", 0.2423, 0.504, 0.2368]]}}, "notes_on_the_results": {"notes": ["Through their 6 I, Na1 and Na2 each share edges with 5 Na and 3 Pu, and corners with 2 Na (Na–I–Na 177°). Through its 6 I, Na3 shares edges with 4 Na and 2 Pu, and corners with 4 Na (Na–I–Na 177°) and 2 Pu. Through its 6 I, Pu shares edges with 8 Na, and corners with 2 Na.", "Its band edges weren't searched for again with spin–orbit coupling, so its gap with that may be too wide."]}, "run_times": {"relaxation_and_ground_state": ["r²SCAN+rVV10 single point, 6 runs (10 atoms, spin-polarised): from 73 s (3×3×3 k-mesh, light settings) to 3.5 min (3×3×3 k-mesh) on 4 vCPUs (Intel Xeon), summing to 11 min.", "r²SCAN+rVV10 single point, 6 runs (20 atoms, spin-polarised, light settings): from 18 s (12 k-points) to 1.7 min (18 k-points) on 16 vCPUs, summing to 5.3 min.", "r²SCAN+rVV10 relaxation, 3 runs (10 atoms, spin-polarised): from 3.2 min (108 k-points, 2 steps) to 5.5 min (180 k-points, 2 steps) on 16 vCPUs (Intel Xeon), summing to 13 min.", "r²SCAN+rVV10 relaxation (20 atoms, 90 k-points, spin-polarised, 5 steps): 68 min on 32 vCPUs (Intel Xeon).", "r²SCAN+rVV10 relaxation, with its SCF unconverged (20 atoms, 90 k-points, spin-polarised): 29 min on 16 vCPUs (Intel Xeon).", "r²SCAN+rVV10 single point with band energies, 2 runs (20 atoms, 90 k-points, spin-polarised): 17 min (bands at 66 k-points) and 18 min (bands at 61 k-points) on 32 vCPUs (Intel Xeon).", "r²SCAN+rVV10 single point with band energies (20 atoms, 12 k-points, bands at 14 k-points, spin-polarised): 11 min on 16 vCPUs (Intel Xeon).", "r²SCAN+rVV10+SOC single point with band energies (20 atoms, 12 k-points, bands at 14 k-points): 22 min on 16 vCPUs (Intel Xeon).", "Together these used 77 vCPU-hours."]}}